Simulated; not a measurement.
{"formula": "CuIr2S4", "space_group": "Fd-3m", "property": "surface energy and work function", "of": {"face": "(1 1 1)", "terminations": ["Ir, with Cu at 0.71 Å beneath it as cut", "Cu, with 3 S at 0.77 Å beneath it as cut"]}, "method": {"name": "r²SCAN on a slab", "program": "dft", "known_error": "In our r²SCAN tests, work functions were 0.2 eV too low on average and up to 0.7 (37 faces of 16 crystals), and five elements' mean surface energies within 21% of measurement; compounds' are untested."}, "notes": ["The surface stress is rough: in our test on one face of a metal, it went from 0.8 to 1.9 N/m with the mesh and the thickness.", "The cut breaks 7.1 Ir–S (2.37 Å) and 4.8 Cu–S (2.30 Å) bonds per nm², for the two new faces together.", "The slab's two sides differ, so its energy and stress are their means, and any pair of numbers is in the order of the terminations.", "The slab is bare and stoichiometric. A learned potential (PET-OMat) chose its cut and starting positions, from which r²SCAN relaxed it, with its middle held. A reconstruction may have been missed, and no other thickness was tried.", "The values leave out spin–orbit coupling."], "values": {"mean_surface_energy_J_per_m2": 1.11, "work_function_eV": [4.37, 5.62], "mean_tensile_surface_stress_averaged_over_directions_N_per_m": -0.6, "outer_atoms_move_out_from_slab_middle_A": [{"Ir": -0.16}, {"Cu": -0.67}]}, "structure": {"origin_choice": 2, "cell": {"a": 9.856}, "sites": [["Cu", "8a", 0.125, 0.125, 0.125], ["Ir", "16d", 0.5, 0.5, 0.5], ["S", "32e", 0.2599, 0.2599, 0.2599]], "relaxed_in": "r²SCAN", "starting_structure": "a measured one from the Crystallography Open Database", "slab": {"atoms": 28, "thickness_A": 11.4, "surface_cell": {"a": 6.97, "b": 6.97, "gamma": 120.0}}}, "ground_state": {"method": "r²SCAN", "program": "dft", "energy_above_hull_meV_per_atom": 0, "magnetic_order": "none"}, "notes_on_the_results": {"notes": ["Another cut of this face gives 1.06 J/m²."]}, "run_times": {"this_property": ["The learned potential PET-OMat, first guess at the structure, which DFT may not use (14 atoms): 9 s on 4 vCPUs (Intel Xeon).", "The learned potential PET-OMat, screening and relaxations of candidate slabs, 3 runs (at most 112 atoms): from 2.3 min (1 face) to 5.3 min (8 faces) on 16 vCPUs (AMD EPYC), summing to 10 min.", "r²SCAN relaxation in a fixed cell, 5 runs (cell with vacuum): from 19 s (28 atoms, 36 k-points, 5 steps) to 4.2 min (84 atoms, 18 k-points, 8 steps) on 16 vCPUs (AMD EPYC), summing to 8.5 min.", "r²SCAN single point, 7 runs: from 21 s (28 atoms, 64 k-points, cell with vacuum) to 3.5 min (84 atoms, 32 k-points, cell with vacuum) on 16 vCPUs (AMD EPYC), summing to 9.9 min.", "r²SCAN single point, 3 runs (14 atoms): from 75 s (768 k-points) to 2.5 min (912 k-points) on 4 vCPUs (AMD EPYC), summing to 5.1 min.", "Together these used 8.0 vCPU-hours.", "These runs were for 5 cuts of its faces together."]}}